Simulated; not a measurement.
{"formula": "SrNi3Ir2", "space_group": "Cmcm", "property": "relaxed structure and formation energy", "method": {"name": "r²SCAN", "program": "dft", "known_error": "On magnetic metals in our tests, it missed measured formation enthalpies by 0.08 eV per atom and volumes by 2% on average. Its competing phases and elements may have used any of our builds. Put on one zero, their energies agreed within 0.13 meV per atom in nine of ten, but about one magnetic run in fifty ended in another state."}, "notes": ["A learned potential took the relaxation's first steps, and DFT finished it. No distortion of lower symmetry was looked for, except any that an order of spins or orbitals brings, so the crystal may be unstable against one.", "The values with spin–orbit coupling rest on a further run, with no atom moved and the spins started along c. All the others leave it out.", "The hull is built from a list of measured and predicted phases of these elements, in the same method. Most of those were relaxed by a learned potential and then loosely by DFT, which in a few left the potential's cell as it was.", "In our tests the cohesive energies of 22 transition metals missed by 0.4 eV per atom on average, and a compound carries its elements' errors in proportion.", "The states at the Fermi level are averaged over about 0.1 eV.", "A label such as Ni1 counts that element's sites, in the structure's order.", "The formation energy is relative to fcc Sr (ferromagnetic in r²SCAN, unlike the real metal; the moments lower that metal by about 8 meV per Sr atom), ferromagnetic fcc Ni and fcc Ir.", "Our list of phases has no other structure of this formula, so none was compared.", "r²SCAN can give a metal moments that are too large, or that the real one lacks, and can choose the wrong order."], "values": {"formation_energy_eV_per_atom": -0.103, "energy_above_hull_meV_per_atom": 86, "cohesive_energy_eV_per_atom": 5.1, "band_gap_eV": 0.0, "states_at_fermi_level_per_eV_per_atom": 0.91, "unenhanced_sommerfeld_coefficient_mJ_per_K2_per_mol_of_atoms": 2.14, "density_g_per_cm3": 10.65, "volume_Å3_per_atom": 16.84, "magnetic_order": "ferromagnetic", "kind_of_order_is_decided_in_this_method": true, "net_moment_μB_per_formula_unit": 2.02, "formation_energy_with_spin_orbit_eV_per_atom": -0.112, "band_gap_with_spin_orbit_eV": 0.0, "states_at_fermi_level_with_spin_orbit_per_eV_per_atom": 0.9, "dimensions_of_bonding": 3, "is_polar": false, "nearest_neighbours_Å": {"Ni–Ir": 2.45, "Sr–Ni": 3.03}, "neighbours": {"Sr": "11 Ni (9 at 3.03 to 3.24 and 2 at 3.87 Å), 8 Ir (4 at 3.47 and 4 at 3.52 Å) and 2 Sr at 3.88 Å", "Ni1": "4 Ir at 2.48 Å, 4 Ni (2 at 2.49 and 2 at 2.83 Å) and 3 Sr (1 at 3.19 and 2 at 3.21 Å)", "Ni2": "4 Ir (2 at 2.45 and 2 at 2.51 Å), 3 Ni (1 at 2.49 and 2 at 2.75 Å) and 4 Sr (1 at 3.03, 2 at 3.24 and 1 at 3.87 Å) [2 more Ni at 3.86 to 3.91 Å]", "Ir": "6 Ni (2 at 2.45, 2 at 2.48 and 2 at 2.51 Å), 2 Ir at 2.55 Å and 4 Sr (2 at 3.47 and 2 at 3.52 Å) [distorted icosahedron]"}, "lowest_mixture_of_other_formulas": [{"formula": "SrIr2", "space_group": "P4_132", "share_of_atoms": 0.5, "formation_energy_eV_per_atom": -0.379, "structure_is_from": "our own calculations"}, {"formula": "Ni", "share_of_atoms": 0.5}], "energy_above_that_mixture_meV_per_atom": 86}, "structure": {"cell": {"a": 9.818, "b": 8.073, "c": 5.1}, "sites": [["Sr", "4c", 0, 0.1811, 0.25], ["Ni", "4c", 0, 0.5765, 0.25], ["Ni", "8g", 0.1993, 0.7677, 0.25], ["Ir", "8e", 0.2927, 0, 0]], "relaxed_in": "r²SCAN", "before_relaxation": {"source": "a calculated one from the Alexandria database", "space_group": "Cmcm", "cell": {"a": 9.895, "b": 8.121, "c": 5.132}, "sites": [["Sr", "4c", 0, 0.182, 0.25], ["Ni", "4c", 0, 0.5761, 0.25], ["Ni", "8g", 0.1962, 0.7688, 0.25], ["Ir", "8e", 0.2931, 0, 0]]}}, "run_times": {"relaxation_and_ground_state": ["The learned potential PET-OMat, first guess at the structure, which DFT may not use (12 atoms): 9 s on 4 vCPUs (AMD EPYC).", "r²SCAN single point, 6 runs (12 atoms): from 17 s (180 k-points, light settings) to 55 s (180 k-points, spin-polarised, light settings) on 4 vCPUs (Intel Xeon), summing to 3.5 min.", "r²SCAN single point, 14 runs (spin-polarised): from 11 s (24 atoms, 90 k-points, light settings) to 68 s (24 atoms, 224 k-points) on 16 vCPUs, summing to 6.5 min.", "r²SCAN relaxation, 3 runs (spin-polarised): from 18 s (12 atoms, 192 k-points, 4 steps) to 59 s (24 atoms, 108 k-points, 5 steps) on 16 vCPUs (Intel Xeon), summing to 2.1 min.", "r²SCAN single point with band energies (12 atoms, 448 k-points, bands at 185 k-points, spin-polarised): 19 s on 16 vCPUs (AMD EPYC).", "r²SCAN single point with density of states (12 atoms, 90 k-points, 720-point k-mesh for the density of states, spin-polarised): 12 s on 16 vCPUs (AMD EPYC).", "r²SCAN+SOC single point with density of states (12 atoms, 90 k-points, 720-point k-mesh for the density of states): 1.9 min on 16 vCPUs (Intel Xeon).", "Together these used 3.2 vCPU-hours."]}}